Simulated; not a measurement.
{"formula": "Sr3MgPtO6", "space_group": "R-3c", "property": "doping limits", "method": {"name": "r²SCAN supercells of the charged native defects, at one k-point, corrected for their size, and set against HSE06's band edges", "program": "VASP 6.6.1, with our DFT code for the band edges and the permittivity, and pydefect 0.10.1 for the correction", "known_error": "Where two crystals' limits differed by 0.75 eV or more, the one with the lower value had reached the higher measured carrier density in 26 of 26 p-type pairs, mostly against three oxides, and 36 of 47 n-type ones, and in wide gaps the limits can be too hopeful by 0.7 eV or more."}, "notes": ["The limits are from vacancies of Sr, Mg, Pt and O; interstitial Sr, Mg, Pt and O; the antisites O on Sr, O on Mg, O on Pt, Sr on O, Mg on O, Pt on O, Pt on Sr, Pt on Mg, Sr on Pt and Mg on Pt. Net charges are in brackets, with any spin. With its electrons paired, each is taken at its usual charges, or, if it has none, at growing charges of both signs, up to one that is too great for it, and beyond 4 only as far as its ions' full charges lead. Unpaired electrons are tried where one of those states has a level for them. A listed state needn't be the defect's stable one anywhere in the gap, and at a high charge may include carriers that the host traps beside it. The supercell has 66 atoms, and its images lie 9.6 Å apart. There, at one mean-value k-point, away from Γ, VASP relaxed 92 defect structures with PBEsol, and then, with r²SCAN, each defect's best at each charge that it held. A relaxation stops, often at its first step in the second functional, once it is predicted to gain under 4 meV more in the first or 8 meV in the second, and that gain is counted. One that runs out of steps may have up to 50 meV left. The size correction (after Kumagai and Oba) uses a static permittivity of 11.6 to 11.9 by axis.", "A limit is the Fermi level at which the first of these native defects costs nothing, and says nothing of whether a dopant dissolves or is shallow.", "The remaining notes are on the crystal's structure and ground state.", "In our tests on compounds of Rh, Ir, Pd, Pt or Au with oxygen or a halogen, the gap in r²SCAN was typically 30 to 50% narrower than HSE06's, which may itself be too wide."], "caution": "Some of these results are doubtful; see the notes after them.", "structure": {"cell": {"a": 9.637, "c": 11.114}, "sites": [["Sr", "18e", 0.3655, 0, 0.25], ["Mg", "6a", 0, 0, 0.25], ["Pt", "6b", 0, 0, 0], ["O", "36f", 0.0211, 0.1724, 0.3841]], "relaxed_in": "r²SCAN", "starting_structure": "a measured one from the Crystallography Open Database"}, "values": {"host_band_gap_eV": 4.49, "p_type_limit_above_valence_band_eV": -0.27, "n_type_limit_below_conduction_band_eV": 1.86, "growth_for_these_limits": "the best for each doping", "are_only_lower_bounds": true}, "ground_state": {"method": "r²SCAN", "program": "our DFT code", "energy_above_hull_meV_per_atom": 0, "magnetic_order": "none"}, "notes_on_the_results": {"notes": ["Aligned by the mean electrostatic potential, HSE06's valence-band top lies 0.89 eV below r²SCAN's, and its conduction-band bottom 0.49 eV above r²SCAN's, whose gap is 3.11 eV with the supercell's settings. These values leave out spin–orbit coupling, which narrows the ground state's gap by 0.07 eV. In compounds of Pt, HSE06's gap may err either way, and the limits with it, which we haven't checked. The chemical potentials are bounded by the crystal's competing phases, calculated in our DFT code with r²SCAN at 0 K, and by O₂ at 1000 K and 1 bar, with free energies from CODATA and the NIST-JANAF tables. Any lower form of its own formula is ignored.", "p-type limit: −0.27 eV, counted from the valence-band top into the gap, and so inside the band. Only with the Fermi level there would Pt on Mg (2+) cost nothing. In a gap this wide, the error in that edge leaves it open whether p-type doping is hindered. This is in the growth that favours p-type doping most, with chemical potentials, counted from the elements at 0 K, of −4.85 eV for Sr, −4.85 eV for Mg, −1.44 eV for Pt and −1.10 eV for O, in equilibrium with O₂ gas at 1000 K and 1 bar, solid MgO from the Materials Project and solid SrO from the Materials Project.", "In that growth, with the Fermi level at the valence-band top, the formation energies, in the order in which the donors would pin it, are 0.54 eV for Pt on Mg (2+), 0.60 eV for the O vacancy (2+), 3.73 eV for Mg on O (4+), 1.01 eV for the O vacancy (+, spin 1/2), 1.13 eV for Pt on Mg (+, spin 1/2), 2.41 eV for interstitial Mg (2+), 3.70 eV for Mg on O (3+, spin 1/2), 5.36 eV for Sr on O (4+), 3.15 eV for Pt on Sr (2+), 4.98 eV for Sr on O (3+, spin 1/2), 3.53 eV for interstitial Sr (2+), 3.91 eV for interstitial Pt (2+), 5.05 eV for Mg on O (2+), 5.70 eV for Sr on O (2+), 3.78 eV for Pt on Sr (+, spin 1/2), 4.96 eV for interstitial Mg (+, spin 1/2), 5.55 eV for interstitial Pt (+, spin 1/2), 5.76 eV for Pt on O (+, spin 1/2), 6.23 eV for interstitial Sr (+, spin 1/2) and 7.20 eV for Mg on O (+, spin 1/2). Where a defect costs more at a greater charge, by these energies it never takes that charge with the Fermi level in the gap. Pt on Mg (2+) has 6 O at 2.08 Å, where Mg had 6 O at 2.16 Å.", "n-type limit: 1.86 eV, counted from the conduction-band bottom into the gap. With the Fermi level there, the Mg vacancy (2−) and Mg on Pt (2−) cost nothing. This is in the growth that favours n-type doping most, with chemical potentials, counted from the elements at 0 K, of −4.26 eV for Sr, −4.33 eV for Mg, 0.00 eV for Pt and −1.72 eV for O, in equilibrium with elemental Pt and solid Sr₄PtO₆ from the Materials Project.", "In that growth, with the Fermi level at the conduction-band bottom, the formation energies, in the order in which the acceptors would pin it, are −3.72 eV for the Mg vacancy (2−), −3.72 eV for Mg on Pt (2−), −3.10 eV for the Sr vacancy (2−), −5.33 eV for the Pt vacancy (4−), −3.25 eV for O on Sr (4−), −0.80 eV for the Mg vacancy (−, spin 1/2), −3.18 eV for O on Pt (4−), −2.75 eV for O on Mg (4−), −1.29 eV for interstitial O (2−), −1.87 eV for O on Sr (3−, spin 1/2), −1.76 eV for O on Mg (3−, spin 1/2), −0.73 eV for O on Mg (2−), −0.34 eV for Sr on Pt (2−), −0.17 eV for O on Sr (2−), 0.67 eV for interstitial O (−, spin 1/2), 1.08 eV for the Sr vacancy (−, spin 1/2), 3.36 eV for Mg on O (3−, spin 1/2), 2.36 eV for O on Pt (2−), 4.94 eV for Sr on O (3−, spin 1/2), 1.90 eV for O on Mg (−, spin 1/2), 4.56 eV for Mg on O (2−), 6.25 eV for Sr on O (2−), 3.74 eV for Sr on Pt (−, spin 1/2), 5.26 eV for O on Pt (−, spin 1/2), 6.40 eV for Mg on O (−, spin 1/2) and 7.64 eV for Sr on O (−, spin 1/2). For a lower form of O on Sr (4−), O on Pt (6−) and Sr on O (4−) there is only a rough estimate from PBEsol, by which each would pin the Fermi level later. Around the Mg vacancy (2−), its 6 nearest O (at first 2.16 Å away) move about 0.25 Å outwards.", "Interstitial Pt (4+), interstitial Pt (3+), O on Sr (2+), O on Sr (+), O on Mg (2+), O on Mg (+), O on Pt (2+), O on Pt (+), Pt on O (2+) and O on Pt (3−) are left out, since each doesn't hold that charge here, and takes electrons from the valence band or from distant atoms. Mg on O (4−), Pt on O (2−) and Pt on O (−) are left out, since each doesn't hold that charge here, and gives electrons to the conduction band or to distant atoms. Sr on O (+) is left out, since it gave no energy, so a limit may in truth lie deeper in the gap. Whether a defect holds a charge was tested only in PBEsol or r²SCAN, so a state that is left out might be held with the Fermi level between r²SCAN's band edge and HSE06's. The p-type limit lies beyond r²SCAN's own band edge, so such a state could pin the Fermi level sooner. One of the runs for each of O on Pt (4−), O on Pt (6−), O on Pt (3−), Sr on O (2−), Sr on O (4−), Mg on O (2−), Mg on O (4−) and Pt on O (2−) gave no usable energy, so a cheaper form may have been missed. A hole or an electron in a wide orbital that is made of a band's own states is taken to move with that band's edge from r²SCAN to HSE06. The formation energies above include that change, which is 0.89 eV for the Sr vacancy (−, spin 1/2) and 0.89 eV for Sr on Pt (−, spin 1/2).", "A self-trapped hole in the perfect crystal, which isn't counted here, costs nothing with the Fermi level 0.37 eV above the valence-band top, so by this method it pins the Fermi level there first."]}, "run_times": {"this_property": ["Our DFT code, r²SCAN single point (22 atoms, 32 k-points): 12 s on 4 vCPUs (AMD EPYC).", "Our DFT code, HSE06 single point with band energies (22 atoms, 3×3×3 k-mesh, bands at 3 k-points): 65 s on 16 vCPUs (AMD EPYC).", "Our DFT code, r²SCAN single point with band energies (22 atoms, 80 k-points, bands at 4 k-points): 21 s on 4 vCPUs (AMD EPYC).", "Our DFT code, r²SCAN DFPT Γ-point phonons, permittivity and Born charges with their ground state (22 atoms, 32 k-points, further k-points of its own for the field's response): 38 s on 16 vCPUs (AMD EPYC).", "pydefect, finite-size charge corrections, 129 runs: 2 to 3 s each on 4 vCPUs, summing to 4.5 min.", "Its runs, timed or not, include those on the perfect crystal, and any on an element, but not those behind its hull of competing phases."]}}